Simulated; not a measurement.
{"formula": "Zn4SeS3", "space_group": "P-43m", "property": "a dopant's or impurity's charge states, levels and formation energy", "of": {"defect": "P on S's site"}, "series": ["Guests on S's site in Zn4SeS3 (P-43m)", "P on S's site in different crystals"], "results": {"r²SCAN": {"method": {"name": "r²SCAN supercell at one k-point, searched from several starting structures in PBEsol, corrected for its size, and set against HSE06's band edges", "program": "VASP 6.6.1 for the supercells and the alignment of the band edges, and our DFT code for the host's permittivities, gap in HSE06 and competing phases, with our own scripts for the search, the relaxations and the size correction", "known_error": "As it's run here, 23 levels of single acceptors were 0.20 eV from measured ones on average, or 48% of their mean depth, and mostly too deep. It gave no value for 1 more, which may be the harder ones. The tests of the method as it's run here weren't blind: the calculation, and our rules for which values count, were refined after results on those cases had been seen, though nothing was fitted to them. With earlier builds and no larger supercell, a blind test missed our pass mark on 15 acceptors, whose depths were 0.20 eV from measured ones on average (75% of the mean depth), and mostly too large. Localised holes have come out as much as 0.8 eV too deep, which for Zn in Ga₂O₃ was 108% of the measured depth. Formation energies were checked only for 8 interstitial 3d metals in Si, and were 0.43 eV (16%) from measured ones on average, and mostly too low.", "formation_energies": "They are VASP's, all raised by 0.03 eV, which is our DFT code's difference from it on single points at a charge of −1, each with its own elements. That is because VASP's PAW files here are lighter."}, "values": {"host_band_gap_in_HSE06_eV": 3.03, "stable_charges": [1, 0, -1], "transition_levels": [{"charges": "+1/0", "above_valence_band_eV": null, "below_conduction_band_eV": null}, {"charges": "0/-1", "rests_on": "the carrier's orbital in the distorted cell without it, which avoids self-interaction", "above_valence_band_eV": 0.86, "below_conduction_band_eV": 2.17, "kind": "hole localised at the defect"}], "formation_energy_with_fermi_level_at_valence_band_top_eV": {"+3": 1.5, "+2": 1.09, "+1": 1.02, "0": 1.19, "-1": 2.06}, "formation_energy_with_fermi_level_in_mid_gap_eV": 0.54, "growth_for_these_energies": {"favours_the_defect": "most", "chemical_potentials_from_elements_at_0_K_eV": {"P": -0.4, "S": -1.77}, "in_equilibrium_with": ["the phases into which the crystal would decompose, in its place", "solid Zn₃P₂ from the Materials Project", "solid ZnP₂ from the Materials Project", "solid ZnS from the Materials Project"]}, "unpaired_electrons": {"+1": null, "0": 1, "-1": 0}}, "bader_charges": {"method": "Bader's partition of r²SCAN's density in our DFT code, on VASP's structures and spins, in units of e. They are usually much smaller than formal charges.", "by_the_cell's_charge": {"+1": {"guest": -0.57, "atom_that_it_replaces": -0.97, "nearest_neighbours": [{"element": "Zn", "count": 4, "mean_charge": 0.86, "in_the_perfect_crystal": 0.93}]}, "−1": {"guest": -0.93, "atom_that_it_replaces": -0.97, "nearest_neighbours": [{"element": "Zn", "count": 4, "mean_charge": 0.81, "in_the_perfect_crystal": 0.93}]}}}, "second_code": {"method": "Our DFT code repeated the stable states in r²SCAN as single points on VASP's structures and spins, with its own PAW files and its own energies of the elements. It then searched each for a lower electronic state, with the spin free and the atoms held. The structures, the band edges, any change in a larger supercell and any hydrogen-like estimate are taken from the first calculation, so those aren't checked. For a localised carrier only the closed shell at its structure was repeated, since its energy is taken from that.", "levels_above_valence_band": {"(0/−1)": {"VASP_eV": 0.86, "dft_eV": 0.85, "difference_as_percent_of_the_gap": -0.3}}, "formation_energy_from_the_elements_in_mid_gap": {"VASP_eV": 1.88, "dft_eV": 1.91, "difference_as_percent": 1.6}, "search_by_charge": {"+1": "It found no state more than 0.05 eV lower.", "−1": "It found no state more than 0.05 eV lower."}}}, "HSE06": {"method": {"name": "HSE06 supercell at one k-point, with the atoms relaxed from where r²SCAN left them after a search in PBEsol, and corrected for its size", "program": "Our DFT code, after the semilocal runs in VASP 6.6.1, with our own scripts for the search, the relaxations and the size correction", "known_error": "As it's run here, 22 levels of single acceptors were 0.12 eV from measured ones on average, or 29% of their mean depth. It gave no value for 2 more, which may be the harder ones. The tests of the method as it's run here weren't blind: the calculation, and our rules for which values count, were refined after results on those cases had been seen, though nothing was fitted to them. It usually binds a localised hole less deeply than the study in r²SCAN does."}, "values": {"host_band_gap_eV": 3.03, "stable_charges": [1, 0, -1], "transition_levels": [{"charges": "+1/0", "above_valence_band_eV": 0.4, "below_conduction_band_eV": 2.63}, {"charges": "0/-1", "above_valence_band_eV": 0.77, "below_conduction_band_eV": 2.27}], "capture_of_a_carrier": {"charge_before": 0, "captures": "electron", "zero_phonon_line_eV": 2.27, "relaxation_energy_eV": 0.46, "mean_phonon_energy_meV": 28, "huang_rhys_factor": 16.5, "classical_barrier_to_nonradiative_capture_eV": 1.79, "emission_peak_if_radiative_eV": 1.81, "emission_width_at_300_K_eV": 0.38}}}, "DD-RSH-CAM": {"method": {"name": "DD-RSH-CAM supercell at one k-point, with the atoms relaxed from where r²SCAN left them after a search in PBEsol, and corrected for its size", "program": "Our DFT code, after the semilocal runs in VASP 6.6.1, with our own scripts for the search, the relaxations and the size correction", "known_error": "As it's run here, 20 levels of single acceptors were 0.53 eV from measured ones on average, or 122% of their mean depth, and mostly too deep. We count that as a miss. It gave no value for 4 more, which may be the harder ones. The tests of the method as it's run here weren't blind: the calculation, and our rules for which values count, were refined after results on those cases had been seen, though nothing was fitted to them. Localised holes have come out over 1 eV too deep, which for Li in MgO is over 150% of the measured depth."}, "values": {"host_band_gap_eV": 3.71, "stable_charges": [3, 2, 1, 0, -1], "transition_levels": [{"charges": "+3/+2", "above_valence_band_eV": 0.12, "below_conduction_band_eV": 3.59}, {"charges": "+2/+1", "above_valence_band_eV": 0.29, "below_conduction_band_eV": 3.42}, {"charges": "+1/0", "above_valence_band_eV": 0.75, "below_conduction_band_eV": 2.96}, {"charges": "0/-1", "above_valence_band_eV": 1.19, "below_conduction_band_eV": 2.52}], "capture_of_a_carrier": {"charge_before": 0, "captures": "electron", "zero_phonon_line_eV": 2.52, "relaxation_energy_eV": 0.53, "mean_phonon_energy_meV": 27, "huang_rhys_factor": 19.5, "classical_barrier_to_nonradiative_capture_eV": 1.84, "emission_peak_if_radiative_eV": 1.98, "emission_width_at_300_K_eV": 0.41}}}}, "agreement": "The functionals r²SCAN, HSE06 and DD-RSH-CAM agree that this defect can turn positive (a donor level) or negative (an acceptor level), but not on its charges: in r²SCAN and HSE06 it is stable at a charge of +1, 0 and −1; in DD-RSH-CAM at +3, +2, +1, 0 and −1. A level counts here however deep it is, and needn't dope the crystal. Of the levels that can be compared, (0/−1) differs most: r²SCAN, HSE06 and DD-RSH-CAM put it 28%, 25% and 32% of the way up their gaps, and differ by 7% of the gap. Levels that aren't settled in r²SCAN are left out of this comparison, and may differ more. These results aren't independent: the hybrids start from r²SCAN's structures and spins, or from each other's, and try no other charge, and r²SCAN takes HSE06's band edges. At a charge of +1 their spins differ, with a net moment of 2 μB in r²SCAN, 0 μB in HSE06 and 0 μB in DD-RSH-CAM.", "formation_energy_from_the_elements_in_mid_gap": {"about": "The guest comes from its element at 0 K, and any atom that it replaces returns to its own, so no compound limits their chemical potentials. The Fermi level is in the middle of HSE06's gap, and each method has its own lowest charge there. The elements have r²SCAN's structures and magnetic orders in each method, but for weak moments and moves worth under 0.05 eV, and any change that r²SCAN found in a larger supercell is added in each. Unless it's noted otherwise, the r²SCAN and rev-vdW-DF2 values are VASP's, shifted by our DFT code's difference from it on single points in r²SCAN. The HSE06 value comes from the same code and supercells as its levels, with no dispersion forces. The rev-vdW-DF2 value comes from single points in VASP on r²SCAN's structures and spins, at each charge within 0.5 eV of the lowest in r²SCAN. HSE06's and rev-vdW-DF2's formation energies haven't been checked against measurements.", "r²SCAN": {"program": "VASP, shifted towards our DFT code", "charge": -1, "energy_eV": 1.91}, "HSE06": {"program": "our DFT code", "charge": -1, "energy_eV": 2.03, "by_charge_with_fermi_level_at_valence_band_top_eV": {"+1": 2.38, "0": 2.79, "−1": 3.55}}, "rev-vdW-DF2": {"program": "VASP, shifted towards our DFT code", "charge": -1, "energy_eV": 1.82}, "agreement": {"on_the_sign": "they agree", "spread_eV": 0.21, "spread_as_percent_of_the_mean_size": 11}}, "explaining_quantities": {"about": "These are for the first supercell, and the charges that came out stable, except those whose energy is only an estimate. Each functional relaxes from the last one's structure, and stops once it's predicted to gain under 8 meV more (16 in r²SCAN, after its first step), so distances may be a few hundredths of an Å off its own minimum, or still the last one's. One k-point can split bonds that should be equal, by as much as 6% for a soft centre in a narrow gap, and so a splitting of that size doesn't show a real distortion. A guest's move off its site may be false too. Orbitals are Kohn–Sham ones at the supercell's one k-point, which misses the band edges, and count from that functional's own valence-band top with no correction for the cell's charge, so they aren't transition levels. The nearest atoms needn't all be bonded.", "host_band_edges_on_r²SCAN's_structure_with_the_mean_potentials_aligned": {"r²SCAN": {"valence_band_top_eV": 0.0, "conduction_band_bottom_eV": 2.4}, "HSE06": {"valence_band_top_eV": -0.42, "conduction_band_bottom_eV": 2.62}}, "host_static_permittivity_in_r²SCAN_principal_values": [8.8, 8.8, 8.8], "r²SCAN": {"moments_and_shares": "within VASP's atomic spheres", "nearest_atoms_of_the_replaced_atom_Å": {"Zn": [2.34, 2.34, 2.34, 2.34]}, "by_charge": {"+1": {"is_settled": false, "no_atom_moved_in_this_functional": true, "nearest_atoms_Å": {"Zn": [2.37, 2.38, 2.4, 2.41]}, "guest_off_its_site_Å": 0.0, "largest_move_of_a_host_atom_Å": 0.12, "the_cell's_moment_μB": 2, "moment_on_the_guest_μB": 0.44, "highest_filled_orbital": {"eV": -0.43, "percent_on_the_guest": 7}, "lowest_empty_orbital": {"eV": 0.02, "percent_on_the_guest": 27}}, "0": {"nearest_atoms_Å": {"Zn": [2.3, 2.31, 2.38, 2.38]}, "guest_off_its_site_Å": 0.06, "largest_move_of_a_host_atom_Å": 0.11, "percent_of_the_trapped_carrier_on_the_guest": 33}, "-1": {"no_atom_moved_in_this_functional": true, "nearest_atoms_Å": {"Zn": [2.27, 2.27, 2.27, 2.28]}, "guest_off_its_site_Å": 0.0, "largest_move_of_a_host_atom_Å": 0.07, "the_cell's_moment_μB": 0, "highest_filled_orbital": {"eV": 0.2, "percent_on_the_guest": 26}, "lowest_empty_orbital": {"eV": 3.83, "percent_on_the_guest": 1}}}}, "HSE06": {"moments_and_shares": "Hirshfeld's and Voronoi's, in our DFT code", "nearest_atoms_of_the_replaced_atom_Å": {"Zn": [2.34, 2.34, 2.34, 2.34]}, "by_charge": {"+1": {"nearest_atoms_Å": {"Zn": [2.31, 2.34, 2.35], "Se": [2.38]}, "guest_off_its_site_Å": 0.78, "largest_move_of_a_host_atom_Å": 0.79, "the_cell's_moment_μB": 0, "highest_filled_orbital": {"eV": 0.01, "percent_on_the_guest": 32}, "lowest_empty_orbital": {"eV": 3.11, "percent_on_the_guest": 26}}, "0": {"nearest_atoms_Å": {"Zn": [2.32, 2.32, 2.4, 2.41]}, "guest_off_its_site_Å": 0.08, "largest_move_of_a_host_atom_Å": 0.13, "the_cell's_moment_μB": 1, "moment_on_the_guest_μB": 0.47, "highest_filled_orbital": {"eV": -0.06, "percent_on_the_guest": 30}, "lowest_empty_orbital": {"eV": 1.03, "percent_on_the_guest": 42}}, "-1": {"no_atom_moved_in_this_functional": true, "nearest_atoms_Å": {"Zn": [2.27, 2.27, 2.27, 2.28]}, "guest_off_its_site_Å": 0.0, "largest_move_of_a_host_atom_Å": 0.07, "the_cell's_moment_μB": 0, "highest_filled_orbital": {"eV": 0.25, "percent_on_the_guest": 33}, "lowest_empty_orbital": {"eV": 4.5, "percent_on_the_guest": 1}}}}, "DD-RSH-CAM": {"moments_and_shares": "Hirshfeld's and Voronoi's, in our DFT code", "nearest_atoms_of_the_replaced_atom_Å": {"Zn": [2.34, 2.34, 2.34, 2.34]}, "by_charge": {"+3": {"nearest_atoms_Å": {"S": [2.13], "Se": [2.33], "Zn": [2.37, 2.51]}, "guest_off_its_site_Å": 1.49, "largest_move_of_a_host_atom_Å": 0.88, "the_cell's_moment_μB": 0, "highest_filled_orbital": {"eV": -0.17, "percent_on_the_guest": 33}, "lowest_empty_orbital": {"eV": 3.13, "percent_on_the_guest": 30}}, "+2": {"nearest_atoms_Å": {"Se": [2.29], "Zn": [2.35, 2.54, 2.6]}, "guest_off_its_site_Å": 0.9, "largest_move_of_a_host_atom_Å": 0.71, "the_cell's_moment_μB": 1, "moment_on_the_guest_μB": 0.51, "highest_filled_orbital": {"eV": -0.29, "percent_on_the_guest": 29}, "lowest_empty_orbital": {"eV": 1.58, "percent_on_the_guest": 46}}, "+1": {"nearest_atoms_Å": {"Zn": [2.33, 2.36, 2.36], "Se": [2.36]}, "guest_off_its_site_Å": 0.77, "largest_move_of_a_host_atom_Å": 0.8, "the_cell's_moment_μB": 0, "highest_filled_orbital": {"eV": 0.15, "percent_on_the_guest": 35}, "lowest_empty_orbital": {"eV": 3.69, "percent_on_the_guest": 26}}, "0": {"nearest_atoms_Å": {"Zn": [2.34, 2.34, 2.43, 2.43]}, "guest_off_its_site_Å": 0.09, "largest_move_of_a_host_atom_Å": 0.15, "the_cell's_moment_μB": 1, "moment_on_the_guest_μB": 0.51, "highest_filled_orbital": {"eV": 0.06, "percent_on_the_guest": 34}, "lowest_empty_orbital": {"eV": 1.74, "percent_on_the_guest": 45}}, "-1": {"nearest_atoms_Å": {"Zn": [2.29, 2.29, 2.29, 2.29]}, "guest_off_its_site_Å": 0.01, "largest_move_of_a_host_atom_Å": 0.06, "the_cell's_moment_μB": 0, "highest_filled_orbital": {"eV": 0.4, "percent_on_the_guest": 37}, "lowest_empty_orbital": {"eV": 5.16, "percent_on_the_guest": 1}}}}}, "structure": {"host": {"relaxed_in": "r²SCAN", "relaxed_by": "our DFT code", "cell": {"a": 5.459}, "sites": [["Zn", "4e", 0.2564, 0.2564, 0.2564], ["Se", "1a", 0, 0, 0], ["S", "3c", 0, 0.5, 0.5]], "starting_structure": "an ordered model of a disordered alloy, made by putting other elements into a structure from the Materials Project or the Crystallography Open Database and relaxing it with the learned potential PET-OMat"}, "defect_in_r²SCAN": {"supercell_vectors_Å": [[-5.459, -5.459, 5.459], [-5.459, 5.459, 5.459], [-5.459, 0.0, -10.918]], "the_16_nearest_atoms_from_the_guest_by_charge_Å": {"+1, not settled": [["Zn", 1.51, -1.29, -1.3], ["Zn", -1.51, -1.29, 1.32], ["Zn", -1.52, 1.32, -1.3], ["Zn", 1.52, 1.32, 1.32], ["Se", -0.01, -2.67, -2.67], ["Se", 0.01, -2.67, 2.67], ["Se", -0.02, 2.68, -2.68], ["Se", 0.02, 2.68, 2.68], ["S", -2.77, -0.01, -2.73], ["S", -2.77, -2.74, 0.01], ["S", 2.77, -0.01, 2.74], ["S", 2.78, -2.74, -0.01], ["S", 2.77, 2.75, -0.02], ["S", -2.77, 2.75, 0.03], ["S", 2.78, 0.01, -2.75], ["S", -2.78, 0.01, 2.75]], "0": [["Zn", 1.36, -1.28, -1.35], ["Zn", 1.35, 1.28, 1.36], ["Zn", -1.54, 1.25, -1.31], ["Zn", -1.54, -1.26, 1.31], ["Se", -0.07, 2.67, -2.67], ["Se", -0.06, -2.68, 2.68], ["S", 2.68, 2.72, 0.02], ["S", 2.69, -2.73, -0.02], ["Se", -0.06, -2.73, -2.73], ["S", 2.7, 0.0, 2.77], ["Se", -0.03, 2.73, 2.74], ["S", 2.72, 0.0, -2.76], ["S", -2.8, 2.71, 0.01], ["S", -2.81, -2.73, 0.0], ["S", -2.83, 0.0, 2.76], ["S", -2.84, -0.02, -2.75]], "-1": [["Zn", 1.35, -1.29, -1.29], ["Zn", -1.35, 1.3, -1.29], ["Zn", -1.35, -1.3, 1.29], ["Zn", 1.35, 1.3, 1.29], ["S", -2.74, -0.01, 2.73], ["S", 2.74, -0.01, -2.73], ["S", 2.73, 2.75, 0.02], ["S", -2.74, 2.75, -0.02], ["S", 2.74, -2.75, -0.01], ["S", 2.73, 0.01, 2.75], ["S", -2.74, 0.01, -2.75], ["Se", -0.01, 2.75, -2.74], ["S", -2.74, -2.75, 0.01], ["Se", 0.01, 2.75, 2.74], ["Se", -0.02, -2.75, 2.75], ["Se", 0.02, -2.75, -2.75]]}}}, "notes": {"on all the methods": ["Charges from +3 to −1 were calculated, in a supercell of 48 atoms whose images lie 9.5 Å apart. There, at one mean-value k-point, away from Γ, VASP relaxed 65 defect structures with PBEsol, and then, with r²SCAN, the best at each charge that the defect held. A relaxation stops, often at its first step in the second functional, once it is predicted to gain under 4 meV more in the first or 8 meV in the second (16 after its first step), and that gain is counted. One that runs out of steps may have up to 50 meV left. The size correction (after Kumagai and Oba) uses a static permittivity of 8.8. Of the structures in PBEsol, 36 began from random distortions, at charges of +3, +2, +1, 0 and −1. Where PBEsol left other forms near the best there, the lowest few were relaxed in r²SCAN too. Last, seven in PBEsol began from the best structure of a nearby charge. That stage found no clearly lower state that is counted.", "With r²SCAN, VASP also ran the states that are stable or nearly so in a larger supercell, of 96 atoms whose images lie 13.4 Å apart, but at a charge of +1, a carrier that was held in the first cell didn't stay localised there by our test, which can be too strict. So they all keep the first cell's energies, of which that state's is less sure than usual.", "Only the nearest neighbours are listed, so longer bonds may be left out.", "Every value leaves out spin–orbit coupling, which in r²SCAN narrows the host's gap by 0.05 eV (2%).", "The host was relaxed with its symmetry kept. On a coarser k-mesh that both codes took, VASP's gap with the supercell's PAW files differs from our DFT code's in HSE06 by −0.020 eV (−0.7%), and in DD-RSH-CAM by −0.018 eV (−0.5%).", "DD-RSH-CAM's share of exact exchange comes from the electronic permittivity in r²SCAN, and wasn't made self-consistent. Fitted to the screening in the random-phase approximation on r²SCAN's bands, its inverse range is 1.28 Å⁻¹.", "The search can still miss a lower structure. In 91 settled defects of a random sample, twelve further random starting structures at each charge that they held lowered the least energy at some Fermi level by over 0.1 eV in 11, in r²SCAN's first supercell. The median of those falls was 0.4 eV (17% of the gap), and the largest 1.9 eV. Counting unstable charges too, 27 of 424 states fell by over 0.1 eV. This record's values include no such further random structures.", "To scale any error here, 0.1 eV is 3.3% of this crystal's gap in HSE06. The tests and other runs of ours that the methods' notes cite mostly used earlier builds of the programs."], "on r²SCAN": ["Aligned by the mean electrostatic potential, HSE06's valence-band top lies 0.42 eV below r²SCAN's, and its conduction-band bottom 0.22 eV above r²SCAN's, whose gap is 2.40 eV with the supercell's settings. Unless it is said below, a deep level stays put while those edges move, so its depth changes by that edge's shift.", "The level (+1/0) isn't settled, since if the localised hole comes out too deep, it comes out too near the valence band. The crossing (+1/−1) doesn't depend on that, and lies 0.52 eV above the valence-band top. At the level (0/−1) the hole is localised on a single P (one with 4 Zn neighbours). Its energy is taken from the orbital that it empties, in the distorted cell with that orbital filled, since r²SCAN would spread it out, and moves with the valence-band top from r²SCAN to HSE06. In our tests holes that spread this far over their neighbours came out 0.2 to 0.3 eV too deep in a cell of the usual size.", "At a charge of −1, it has 4 Zn at 2.27 Å, where S had 4 Zn at 2.34 Å. At a charge of +1, with two unpaired electrons and 35% of the atoms' spin on one P, it has 4 Zn at 2.37 to 2.41 Å, where S had 4 Zn at 2.34 Å. At a charge of 0 the defect has the localised hole. 33% of its orbital is on one P, with 20% in all on two Zn and 18% in all on two Se nearby. The P's 4 bonds to Zn, of 2.27 Å, lengthen by between 0.03 and 0.11 Å.", "At a charge of +3 it or the atoms near it can rearrange, but the best such structure that was found misses being stable by 0.47 eV where it comes nearest: it has 1 S at 2.15 Å, 2 Zn at 2.34 to 2.48 Å and 1 Se at 2.37 Å, where S had 4 Zn at 2.34 Å (of which 2 Zn are now 3.19 to 4.40 Å away), and lies 1.5 Å off the site, and one S atom has moved 0.9 Å towards the defect's site.", "These energies put the crystal 8 meV per atom above its competing phases of other formulas, which is within the functional's error, so it is taken as level with them, which narrows the chemical potentials' range or fixes them.", "The following capture's numbers are only for information, and aren't settled, since the carrier is loosely trapped, and in an earlier test in GaN such a one's emission came out 0.8 eV too low, or 23% of its gap. At a charge of 0 the defect can capture an electron from the conduction-band bottom, which frees 2.17 eV. The atoms then move, by 2.7 amu^½ Å in mass-weighted distance, and give 0.37 eV to phonons, so the emission peaks at 1.80 eV. Of that relaxation, 0.12 eV is the correction for the cell's size, mostly for the ions' polarisation beyond it. The motion and its forces are only those within the cell. By the forces that set off that motion, the phonons' mean energy is 28 meV, and so the Huang–Rhys factor is 13. That makes the band 0.24 eV wide at half its height in the cold, and 0.34 eV at 300 K. The two states' parabolas cross 2.2 eV up, which is the classical barrier to capture without light. Any error in HSE06's gap passes into these energies.", "The spin isn't settled, since with no unpaired electrons the charge of +1 lies only about 0.04 eV higher than with two.", "These numbers aren't settled, and are only for information. Counted from the valence-band top, the runs put the level (+1/0) at 0.17 eV.", "With the Fermi level less than 0.97 eV below the conduction-band bottom its energy is below zero, so it would form until it had pushed the Fermi level back.", "The size correction reaches 1.7 eV, so the energy at a charge of +3 is less sure. HSE06 often makes so wide a gap too narrow, by a few tenths of an eV or, in the widest, by over 2 eV, so levels may lie further from one edge or both than is given, and one just inside the true gap may be missed. The edges' error also passes into the formation energies of charged states, and of those with a shallow or localised carrier.", "The chemical potentials rest on energies at 0 K in r²SCAN, by our DFT code, of the elements, the host and any competing phases, each relaxed within its symmetry and searched for lower magnetic states in small cells. Those phases were picked from lists of known and predicted crystals by earlier calculations and learned potentials' estimates, so one may have been missed. Unmeasured cells that seem to be only the host with a little of the guest weren't counted."], "on HSE06": ["Our DFT code then relaxed the perfect cell and seven of the defect's structures in HSE06, on the same lattice. The perfect cell's atoms hardly moved. The valence-band top and the gap of 3.03 eV are HSE06's by our DFT code for the crystal's own cell, whose atoms were relaxed likewise, but on a k-mesh and with its symmetry kept. That hardly changed the gap.", "At each structure's end our DFT code searched for a lower electronic state, with the net spin free. The atoms were held in that search, so it can miss a state that is lower only once they have moved. For the states that count it found none more than 0.03 eV lower.", "As the Fermi level rises through the gap, the defect's charge goes from +1 to 0, then −1. (+1/0) lies 0.40 eV above the valence-band top and 2.63 eV below the conduction-band bottom. (0/−1) lies 0.77 eV above the valence-band top and 2.27 eV below the conduction-band bottom.", "Counting from the valence-band top, the study from r²SCAN's energies, in the same gap, has (+1/0) unsettled at 0.17 eV; (0/−1) at 0.86 eV. That study's energy at a charge of 0 isn't plain r²SCAN's, whose self-interaction tends to spread a carrier. The trapped hole's energy is taken from its orbital, as calculated in the same structure without that carrier.", "At a charge of −1, it has 4 Zn at 2.27 Å, where S had 4 Zn at 2.34 Å. At a charge of 0, with one unpaired electron and 47% of the atoms' spin on one P, it has 4 Zn at 2.32 to 2.41 Å, where S had 4 Zn at 2.34 Å. At a charge of +1, it has 3 Zn at 2.31 to 2.35 Å and 1 Se at 2.38 Å, where S had 4 Zn at 2.34 Å (of which 1 Zn is now 3.53 Å away), and lies 0.8 Å off the site, and one Se atom has moved 0.8 Å towards the defect's site.", "At a charge of +3 it can rearrange, but the best such structure that was found misses being stable by 0.29 eV where it comes nearest: it has 1 S at 2.14 Å, 1 Se at 2.33 Å and 2 Zn at 2.35 to 2.48 Å, where S had 4 Zn at 2.34 Å (of which 2 Zn are now 3.21 to 4.40 Å away), and lies 1.5 Å off the site, and one S atom has moved 0.9 Å towards the defect's site.", "The defect's own relaxation in HSE06 gained 0.01 eV at +3, 0.02 eV at +2, 0.01 eV at +1, 0.01 eV at 0 and 0.00 eV at −1. With self-interaction taken out, the study in r²SCAN traps a hole 0.86 eV from the valence-band top, at a charge of 0. Methods can differ by half an eV or more on such a carrier, even on one structure.", "At a charge of 0 the defect can capture an electron from the conduction-band bottom, which frees 2.27 eV. The atoms then move, by 3.1 amu^½ Å in mass-weighted distance, and give 0.46 eV to phonons, so the emission peaks at 1.81 eV. Of that relaxation, 0.12 eV is the correction for the cell's size, mostly for the ions' polarisation beyond it. The motion and its forces are only those within the cell. By the forces that set off that motion, the phonons' mean energy is 28 meV, and so the Huang–Rhys factor is 16. That makes the band 0.27 eV wide at half its height in the cold, and 0.38 eV at 300 K. The two states' parabolas cross 1.8 eV up, which is the classical barrier to capture without light. Any error in HSE06's gap passes into these energies. Stiff modes rule the phonons' mean energy, so the Huang–Rhys factor is a lower bound. This hybrid's light, as it's calculated here, wasn't checked against measurement.", "HSE06 often makes so wide a gap too narrow, by a few tenths of an eV or, in the widest, by over 2 eV, so levels may lie further from one edge or both than is given, and one just inside the true gap may be missed."], "on DD-RSH-CAM": ["Our DFT code then relaxed the perfect cell and seven of the defect's structures in DD-RSH-CAM, on the same lattice. The perfect cell's atoms hardly moved. The valence-band top and the gap of 3.71 eV are DD-RSH-CAM's by our DFT code for the crystal's own cell, whose atoms were relaxed likewise, but on a k-mesh and with its symmetry kept. That widened the gap by 0.01 eV. DD-RSH-CAM's share of exact exchange falls from 100% at short range to 18% at long range, which is the inverse of the crystal's electronic permittivity, and is half way between at 0.4 Å.", "At each structure's end our DFT code searched for a lower electronic state, with the net spin free. The atoms were held in that search, so it can miss a state that is lower only once they have moved. For the states that count it found none more than 0.03 eV lower.", "As the Fermi level rises through the gap, the defect's charge goes from +3 to +2, then +1, then 0, then −1. (+3/+2) lies 0.12 eV above the valence-band top and 3.59 eV below the conduction-band bottom. (+2/+1) lies 0.29 eV above the valence-band top and 3.42 eV below the conduction-band bottom. (+1/0) lies 0.75 eV above the valence-band top and 2.96 eV below the conduction-band bottom. (0/−1) lies 1.19 eV above the valence-band top and 2.52 eV below the conduction-band bottom.", "Counting from the valence-band top, the study from r²SCAN's energies, in HSE06's gap of 3.0 eV, has (+1/0) unsettled at 0.17 eV; (0/−1) at 0.86 eV. That puts (0/−1) 2.17 eV below HSE06's conduction-band bottom. That study's energy at a charge of 0 isn't plain r²SCAN's, whose self-interaction tends to spread a carrier. The trapped hole's energy is taken from its orbital, as calculated in the same structure without that carrier.", "At a charge of −1, it has 4 Zn at 2.29 Å, where S had 4 Zn at 2.34 Å. At a charge of 0, with one unpaired electron and 51% of the atoms' spin on one P, it has 4 Zn at 2.34 to 2.43 Å, where S had 4 Zn at 2.34 Å. At a charge of +1, it has 3 Zn at 2.33 to 2.36 Å and 1 Se at 2.36 Å, where S had 4 Zn at 2.34 Å (of which 1 Zn is now 3.49 Å away), and lies 0.8 Å off the site, and one Se atom has moved 0.8 Å towards the defect's site. At a charge of +2, with one unpaired electron and 51% of the atoms' spin on one P, it has 1 Se at 2.29 Å and 3 Zn at 2.35 to 2.60 Å, where S had 4 Zn at 2.34 Å (of which 1 Zn is now 3.67 Å away), and lies 0.9 Å off the site, and one Se atom has moved 0.7 Å towards the defect's site. At a charge of +3, it has 1 S at 2.13 Å, 1 Se at 2.33 Å and 2 Zn at 2.37 to 2.51 Å, where S had 4 Zn at 2.34 Å (of which 2 Zn are now 3.20 to 4.36 Å away), and lies 1.5 Å off the site, and one S atom has moved 0.9 Å towards the defect's site.", "The defect's own relaxation in DD-RSH-CAM gained 0.04 eV at +3, 0.06 eV at +2, 0.04 eV at +1, 0.03 eV at 0 and 0.01 eV at −1. With self-interaction taken out, the study in r²SCAN traps a hole 0.86 eV from the valence-band top, at a charge of 0. Methods can differ by half an eV or more on such a carrier, even on one structure.", "At a charge of 0 the defect can capture an electron from the conduction-band bottom, which frees 2.52 eV. The atoms then move, by 3.5 amu^½ Å in mass-weighted distance, and give 0.53 eV to phonons, so the emission peaks at 1.98 eV. Of that relaxation, 0.13 eV is the correction for the cell's size, mostly for the ions' polarisation beyond it. The motion and its forces are only those within the cell. By the forces that set off that motion, the phonons' mean energy is 27 meV, and so the Huang–Rhys factor is 19. That makes the band 0.29 eV wide at half its height in the cold, and 0.41 eV at 300 K. The two states' parabolas cross 1.8 eV up, which is the classical barrier to capture without light. Any error in DD-RSH-CAM's gap passes into these energies. Stiff modes rule the phonons' mean energy, so the Huang–Rhys factor is a lower bound. This hybrid's light, as it's calculated here, wasn't checked against measurement.", "That near the valence-band top, and at so high a charge, (+3/+2) and (+2/+1) may not lie in the gap at all, given the error of the correction for the cell's size.", "The charge +2 is stable by only 0.08 eV, which is within this method's error, so it may not be stable at all."]}, "run_times": ["HSE06 single point, with a search for lower states, in our DFT code, 2 runs (48 atoms): 44 to 111 s each on 8 vCPUs (AMD EPYC).", "HSE06 relaxation, with a search for lower states, in our DFT code, 8 runs (48 atoms): 55 to 694 s each on 8 vCPUs (AMD EPYC, Intel Xeon).", "HSE06 band edges of the host in our DFT code (8 atoms): 5 s on 16 vCPUs (AMD EPYC).", "HSE06 relaxation of the host's own cell in our DFT code (8 atoms): 12 s on 8 vCPUs (AMD EPYC).", "HSE06 band edges of the host in our DFT code (8 atoms): 9 s on 8 vCPUs (AMD EPYC).", "DD-RSH-CAM single point, with a search for lower states, in our DFT code, 2 runs (48 atoms): 118 to 128 s each on 8 vCPUs (AMD EPYC, Intel Xeon).", "DD-RSH-CAM relaxation, with a search for lower states, in our DFT code, 8 runs (48 atoms): 63 to 641 s each on 8 vCPUs (AMD EPYC, Intel Xeon).", "DD-RSH-CAM band edges of the host in our DFT code (8 atoms): 8 s on 16 vCPUs (AMD EPYC).", "DD-RSH-CAM relaxation of the host's own cell in our DFT code (8 atoms): 11 s on 8 vCPUs (AMD EPYC).", "DD-RSH-CAM band edges of the host in our DFT code (8 atoms): 12 s on 8 vCPUs (AMD EPYC).", "HSE06 single point of a reference in our DFT code, 2 runs (4 to 32 atoms): 9 to 44 s each on 8 vCPUs (AMD EPYC).", "r²SCAN single point, with a search for lower states, in our DFT code, 4 runs (48 atoms): 29 to 74 s each on 8 vCPUs (AMD EPYC, Intel Xeon).", "r²SCAN single point of a reference in our DFT code, 2 runs (4 to 32 atoms): 4 to 7 s each on 8 vCPUs (AMD EPYC)."]}